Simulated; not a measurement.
{"formula": "AcCd5", "space_group": "P6/mmm", "property": "relaxed structure and formation energy", "method": {"name": "r²SCAN", "program": "dft", "known_error": "On alloys and other crystals with few anions or none in our tests, it missed measured formation enthalpies by 0.05 eV per atom and volumes by 1.5% on average."}, "notes": ["A learned potential took the relaxation's first steps, and DFT finished it. No distortion of lower symmetry was looked for, except any that an order of spins or orbitals brings, so the crystal may be unstable against one.", "The values with spin–orbit coupling rest on a further run, with no atom moved. All the others leave it out.", "The hull is built from a list of measured and predicted phases of these elements, in the same method. Most of those were relaxed by a learned potential and then loosely by DFT, which in a few left the potential's cell as it was.", "The states at the Fermi level are averaged over about 0.1 eV.", "A label such as Cd1 counts that element's sites, in the structure's order.", "The formation energy is relative to fcc Ac and hcp Cd.", "Our list of phases has no other structure of this formula, so none was compared.", "Actinium has no stable isotope, so this crystal is radioactive."], "structure": {"cell": {"a": 6.05, "c": 4.764}, "sites": [["Ac", "1a", 0, 0, 0], ["Cd", "2c", "1/3", "2/3", 0], ["Cd", "3g", 0.5, 0, 0.5]], "relaxed_in": "r²SCAN", "before_relaxation": {"source": "a calculated one from the Open Quantum Materials Database", "space_group": "P-62m", "cell": {"a": 6.061, "c": 4.807}, "sites": [["Ac", "1a", 0, 0, 0], ["Cd", "2c", "1/3", "2/3", 0], ["Cd", "3g", 0.4827, 0, 0.5]]}}, "values": {"formation_energy_eV_per_atom": -0.277, "energy_above_hull_meV_per_atom": 12, "cohesive_energy_eV_per_atom": 1.76, "band_gap_eV": 0.0, "states_at_fermi_level_per_eV_per_atom": 0.36, "unenhanced_sommerfeld_coefficient_mJ_per_K2_per_mol_of_atoms": 0.86, "density_g_per_cm3": 8.68, "volume_Å3_per_atom": 25.16, "magnetic_order": "none", "formation_energy_with_spin_orbit_eV_per_atom": -0.276, "band_gap_with_spin_orbit_eV": 0.0, "states_at_fermi_level_with_spin_orbit_per_eV_per_atom": 0.36, "dimensions_of_bonding": 3, "is_polar": false, "nearest_neighbours_Å": {"Cd–Cd": 2.95, "Ac–Cd": 3.49}, "neighbours": {"Ac": "18 Cd (6 at 3.49 and 12 at 3.85 Å)", "Cd1": "9 Cd (6 at 2.95 and 3 at 3.49 Å) and 3 Ac at 3.49 Å", "Cd2": "8 Cd (4 at 2.95 and 4 at 3.02 Å) and 4 Ac at 3.85 Å [icosahedron]"}, "lowest_mixture_of_other_formulas": [{"formula": "Ac3Cd11", "space_group": "Immm", "share_of_atoms": 0.636, "formation_energy_eV_per_atom": -0.335, "structure_is_from": "Alexandria"}, {"formula": "AcCd11", "space_group": "Pm-3m", "share_of_atoms": 0.364, "formation_energy_eV_per_atom": -0.208, "structure_is_by_analogy": true}], "energy_above_that_mixture_meV_per_atom": 12}, "notes_on_the_results": {"notes": ["The crystal's relaxation began in space group P-62m with 6 atoms in the primitive cell, and ended within 0.03 Å of the higher symmetry of space group P6/mmm.", "The relaxed crystal is itself among the listed phases, one from OQMD.", "No lower state came from starting with parallel or opposed spins."]}, "run_times": {"relaxation_and_ground_state": ["The learned potential PET-MAD, first guess at the structure, which DFT may not use (6 atoms): 14 s on 4 vCPUs (Intel Xeon).", "r²SCAN single point, 6 runs: from 7 s (6 atoms, 288 k-points, light settings) to 40 s (6 atoms, 288 k-points, spin-polarised, light settings) on 4 vCPUs, summing to 2.7 min.", "r²SCAN single point, 2 runs (12 atoms, 144 k-points, spin-polarised, light settings): 20 to 53 s each on 16 vCPUs.", "r²SCAN relaxation (6 atoms, 288 k-points, 6 steps): 39 s on 4 vCPUs (AMD EPYC).", "r²SCAN relaxation (6 atoms, 704 k-points, 4 steps): 21 s on 16 vCPUs (AMD EPYC).", "r²SCAN single point with band energies (6 atoms, 392 k-points, bands at 148 k-points): 34 s on 4 vCPUs (AMD EPYC).", "r²SCAN single point with density of states (6 atoms, 150 k-points, 1,200-point k-mesh for the density of states): 15 s on 4 vCPUs (AMD EPYC).", "r²SCAN+SOC single point with density of states (6 atoms, 150 k-points, 1,200-point k-mesh for the density of states): 80 s on 16 vCPUs (Intel Xeon).", "Together these used 64 vCPU-minutes."]}}